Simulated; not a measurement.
{"material": "amorphous SiO₂/largely crystalline HfO₂ with an oxide layer of 75% W and 25% Ce", "family": "dipole layers between amorphous silica and largely crystalline hafnia", "design": {"dopant": "W", "codopant": "Ce", "share": 25}, "added_cations_1e14_per_cm2": {"Ce": 1.81, "W": 5.44}, "method": "Learned potentials made this structure. NEP89 quenched the two films, and PET-MAD relaxed them, and then, with every mass set to 25 u, melted the middle of the stack at 5000 K, held it at 3200 K for 4.5 ps, cooled it to 1400 K in 9 ps and then to 100 K, and relaxed it. r²SCAN at 500 eV (PAW, Γ point, dipole correction) then relaxed it for up to 12 steps, towards 0.12 eV/Å. Atoms tagged 0 stayed where the potentials put them, and those tagged 2 moved as one body. The undoped stacks' and crystalline oxides' values were calculated beforehand in the DFT code, with the same PAW files. A threshold shift is the vacuum step of a blank, which is the same stack with a layer of HfO₂, less this stack's.", "check_against_measurements": "This method missed its check: for six elements, differences between mean shifts were 0.32 V off, where 0.25 was allowed and predicting no change gives 0.44. That supports a large change's direction, and not its size. The other quantities are unchecked. No measured shift was compared for Ce. No measured shift was compared for W.", "limits": "There is no silicon channel, gate metal or fixed charge, and the layer was put at the interface by hand. The potentials have no explicit long-range electrostatics. PET-MAD's energies favour large dipoles more than r²SCAN's do, so it probably exaggerates differences between layers. The slab's free faces can set its gap. The melt's height is fixed by an assumed volume for each oxide, which the added thickness mostly repeats.", "note": "This is one small glass. Its step scatters from glass to glass by 0.6 to 1.2 V, depending on the layer, so only the mean of many is a prediction. A state's shares are as the DFT code divides it among the atoms, and another division would give other shares.", "zero_of_the_shifts": "The blank only adds HfO₂ to HfO₂, which should shift nothing, yet its vacuum step lies 0.26 ± 0.05 V from that of the stack with no layer, for an unknown cause. So the zero of these shifts is unsure by about that much, and those from the blank were mostly more negative than the measured ones.", "threshold_shift_of_all_cells_V": {"mean": -0.38, "standard_error": 0.066, "cells": 123, "mean_from_the_stack_with_no_layer": -0.108}, "r2SCAN": {"vacuum_step_hafnia_less_silica_eV": -2.235, "slab_gap_eV": 1.748, "highest_filled_state_shares": {"O": 0.94, "Si": 0.0, "Hf": 0.05, "Ce": 0.0, "W": 0.0}, "lowest_empty_state_shares": {"O": 0.04, "Si": 0.0, "Hf": 0.0, "Ce": 0.96, "W": 0.0}, "threshold_shift_V": 0.618, "largest_force_left_eV_per_angstrom": 0.405, "dopants": {"Ce": {"effective_coordination_number": 4.88, "oxygen_bond_angstrom": 2.224, "share_of_its_oxygens_on_Si": 0.42, "share_of_its_oxygens_on_Hf": 0.17}, "W": {"effective_coordination_number": 4.72, "oxygen_bond_angstrom": 1.85, "share_of_its_oxygens_on_Si": 0.16, "share_of_its_oxygens_on_Hf": 0.44}}, "Si_O_Si_bridges": 43, "oxygens_on_one_Si": 10, "O_O_bonds": 0}, "structure_from_the_learned_potentials": {"cell_angstrom": [10.5, 10.5, 30.0], "elements": "O O O O Si O Si O O O O O Si O O Si Si Si O Si Si O O O Si O Si O O Si O O O Si O O O O O Si Si O O Si O O O O O Si Si O O O O O O Si Si O Si O O O Si Si O O Si O O Si O O Hf Hf O O O O O O O O O Hf Hf O Hf O Hf Hf Hf Hf O O Hf O Hf O O O O O O O O Hf Hf O Hf Hf Hf O O O Hf O O O O O O Hf O Hf O O O O O O Hf Hf O O O Hf O O O O Hf Hf Ce O O O O O W O O O W W W Ce O W O O O O O O O O O O W O O O", "tags": "101100001101111010111001000011101101111100010001011101000000111001010010112112121122211212111222212212111212222211222221211211111212212111122212111111111111111111111111111111", "positions_angstrom": [[3.678, 7.561, 10.512], [8.443, 6.073, 7.607], [6.931, 6.611, 11.365], [4.817, 9.688, 11.333], [9.724, 2.888, 8.089], [2.887, 0.908, 7.793], [4.263, 3.494, 6.761], [10.034, 6.24, 5.597], [0.52, 8.657, 10.087], [2.475, 1.253, 12.846], [4.219, 4.968, 6.094], [9.497, 6.543, 10.024], [3.661, 1.762, 8.986], [5.134, 5.46, 9.827], [0.936, 6.426, 11.729], [7.697, 0.242, 5.618], [1.903, 2.15, 11.609], [8.454, 5.959, 5.974], [9.2, 1.914, 9.295], [2.029, 5.229, 11.621], [6.466, 5.217, 10.67], [3.634, 6.554, 7.956], [2.22, 6.694, 5.791], [8.892, 0.409, 11.573], [1.938, 1.7, 6.707], [7.77, 4.581, 5.384], [6.352, 8.117, 5.878], [4.83, 7.526, 5.734], [7.608, 4.742, 9.634], [5.786, 0.172, 10.522], [8.903, 3.053, 11.714], [3.028, 2.708, 6.005], [8.915, 8.816, 8.666], [8.899, 5.48, 9.02], [8.655, 2.882, 6.901], [0.53, 1.504, 11.107], [4.89, 7.52, 12.985], [6.395, 4.047, 11.808], [2.898, 1.995, 10.368], [9.482, 1.79, 10.878], [7.491, 9.409, 8.261], [9.236, 10.458, 5.175], [0.541, 7.594, 7.692], [2.544, 10.31, 13.589], [6.641, 9.567, 5.146], [3.904, 3.24, 8.353], [10.012, 4.357, 8.723], [6.827, 9.789, 9.664], [6.643, 8.289, 7.461], [3.752, 6.248, 9.554], [7.721, 3.666, 12.699], [2.73, 9.034, 12.612], [7.672, 0.173, 7.252], [1.364, 10.146, 14.656], [0.144, 10.117, 7.46], [0.609, 8.67, 5.291], [5.844, 3.1, 6.59], [0.024, 8.908, 8.54], [0.727, 7.261, 6.092], [7.322, 1.73, 5.066], [10.362, 7.439, 11.049], [1.564, 3.695, 11.924], [2.567, 5.276, 10.083], [1.306, 0.767, 5.534], [0.179, 10.134, 5.829], [4.066, 8.373, 11.875], [0.671, 2.4, 7.507], [8.174, 5.028, 13.438], [3.73, 6.478, 6.358], [7.495, 7.1, 5.332], [5.028, 1.025, 9.369], [7.357, 3.101, 5.973], [4.026, 2.535, 17.34], [1.36, 7.49, 19.565], [7.395, 7.181, 24.506], [2.71, 3.635, 21.178], [6.82, 8.757, 20.96], [8.543, 1.932, 24.934], [0.798, 8.76, 17.27], [8.869, 3.683, 23.121], [8.402, 1.961, 21.229], [9.378, 8.987, 21.373], [3.293, 5.428, 24.931], [0.896, 3.679, 22.928], [0.856, 8.931, 24.886], [2.716, 0.298, 20.965], [10.412, 10.425, 15.947], [8.544, 8.93, 24.934], [8.034, 3.805, 20.588], [6.144, 3.684, 22.921], [2.424, 7.334, 17.615], [4.858, 1.96, 19.236], [2.921, 7.117, 20.938], [7.396, 3.682, 24.507], [3.299, 8.935, 24.93], [6.103, 8.933, 24.875], [4.735, 8.934, 23.4], [2.688, 7.137, 15.639], [9.987, 8.932, 23.412], [3.298, 1.932, 24.93], [6.449, 0.64, 19.436], [3.615, 3.682, 23.113], [8.127, 6.838, 15.543], [1.225, 3.092, 17.797], [0.038, 0.761, 17.903], [3.619, 7.182, 23.121], [3.611, 8.923, 21.401], [4.734, 1.934, 23.4], [7.398, 0.18, 24.507], [0.854, 1.933, 24.888], [9.986, 1.933, 23.413], [2.148, 3.68, 24.51], [7.818, 10.458, 21.105], [1.678, 2.064, 20.984], [8.868, 7.185, 23.115], [6.098, 5.432, 24.878], [2.148, 7.182, 24.511], [6.145, 7.18, 22.919], [0.897, 7.184, 22.927], [4.263, 5.504, 21.293], [3.618, 0.184, 23.114], [1.632, 5.3, 20.801], [10.184, 2.029, 15.814], [2.153, 0.181, 24.512], [3.997, 5.374, 17.34], [5.217, 5.346, 19.306], [6.316, 3.492, 19.531], [8.59, 9.776, 16.694], [4.335, 2.021, 21.28], [0.851, 5.436, 24.879], [2.645, 4.065, 15.498], [8.541, 5.434, 24.93], [4.732, 5.431, 23.402], [0.15, 5.648, 19.489], [6.102, 1.934, 24.874], [3.886, 7.013, 19.198], [9.494, 3.864, 19.106], [10.468, 9.059, 19.109], [5.945, 0.339, 16.626], [8.871, 0.182, 23.121], [0.897, 0.181, 22.931], [6.146, 0.181, 22.921], [8.079, 7.267, 21.017], [9.982, 5.435, 23.406], [3.997, 6.008, 14.581], [6.527, 8.679, 18.082], [3.664, 3.834, 19.393], [1.438, 5.555, 17.853], [3.138, 5.482, 12.77], [3.593, 0.495, 19.257], [2.823, 3.895, 17.223], [6.052, 4.919, 15.175], [8.765, 4.131, 16.564], [9.383, 7.935, 12.249], [9.828, 2.46, 17.519], [7.465, 5.33, 16.203], [7.822, 0.593, 13.073], [7.602, 7.236, 13.204], [9.4, 5.388, 21.266], [7.303, 10.195, 17.924], [9.307, 7.211, 19.34], [8.196, 1.786, 17.773], [3.622, 9.145, 17.216], [5.49, 8.046, 15.506], [6.901, 5.723, 20.476], [6.678, 5.696, 17.764], [8.659, 10.073, 19.266], [6.486, 1.064, 11.66], [6.928, 9.63, 13.492], [7.43, 2.346, 13.692], [4.779, 9.557, 15.982], [3.93, 10.315, 14.565], [1.139, 9.981, 20.247], [9.148, 0.256, 14.272]]}, "structure_after_r2SCAN": {"cell_angstrom": [10.5, 10.5, 30.0], "elements": "O O O O Si O Si O O O O O Si O O Si Si Si O Si Si O O O Si O Si O O Si O O O Si O O O O O Si Si O O Si O O O O O Si Si O O O O O O Si Si O Si O O O Si Si O O Si O O Si O O Hf Hf O O O O O O O O O Hf Hf O Hf O Hf Hf Hf Hf O O Hf O Hf O O O O O O O O Hf Hf O Hf Hf Hf O O O Hf O O O O O O Hf O Hf O O O O O O Hf Hf O O O Hf O O O O Hf Hf Ce O O O O O W O O O W W W Ce O W O O O O O O O O O O W O O O", "tags": "101100001101111010111001000011101101111100010001011101000000111001010010112112121122211212111222212212111212222211222221211211111212212111122212111111111111111111111111111111", "positions_angstrom": [[3.673, 7.662, 10.426], [8.443, 6.073, 7.607], [6.921, 6.653, 11.196], [4.714, 9.872, 11.224], [9.724, 2.888, 8.089], [2.887, 0.908, 7.793], [4.263, 3.494, 6.761], [10.034, 6.24, 5.597], [0.512, 8.662, 10.087], [2.571, 1.38, 12.773], [4.219, 4.968, 6.094], [9.47, 6.526, 10.017], [3.645, 1.775, 8.956], [5.034, 5.43, 9.856], [0.825, 6.471, 11.78], [7.697, 0.242, 5.618], [1.908, 2.239, 11.576], [8.454, 5.959, 5.974], [9.19, 1.966, 9.321], [1.969, 5.336, 11.576], [6.424, 5.227, 10.602], [3.634, 6.554, 7.956], [2.22, 6.694, 5.791], [8.793, 0.472, 11.478], [1.938, 1.7, 6.707], [7.77, 4.581, 5.384], [6.352, 8.117, 5.878], [4.83, 7.526, 5.734], [7.567, 4.717, 9.584], [5.769, 0.258, 10.416], [8.831, 3.083, 11.809], [3.028, 2.708, 6.005], [8.912, 8.819, 8.682], [8.882, 5.463, 9.008], [8.655, 2.882, 6.901], [0.488, 1.605, 11.201], [4.988, 7.716, 12.801], [6.372, 4.145, 11.811], [2.845, 2.004, 10.306], [9.45, 1.865, 10.904], [7.491, 9.409, 8.261], [9.236, 10.458, 5.175], [0.541, 7.594, 7.692], [2.623, 10.454, 13.535], [6.641, 9.567, 5.146], [3.904, 3.24, 8.353], [10.012, 4.357, 8.723], [6.806, 9.786, 9.664], [6.643, 8.289, 7.461], [3.704, 6.293, 9.542], [7.648, 3.772, 12.759], [2.732, 9.117, 12.592], [7.672, 0.173, 7.252], [1.379, 10.401, 14.544], [0.144, 10.117, 7.46], [0.609, 8.67, 5.291], [5.844, 3.1, 6.59], [0.024, 8.908, 8.54], [0.727, 7.261, 6.092], [7.322, 1.73, 5.066], [10.291, 7.474, 11.027], [1.601, 3.789, 11.904], [2.432, 5.415, 10.018], [1.306, 0.767, 5.534], [0.179, 10.134, 5.829], [4.034, 8.522, 11.754], [0.671, 2.4, 7.507], [8.059, 5.096, 13.586], [3.73, 6.478, 6.358], [7.495, 7.1, 5.332], [5.057, 1.09, 9.249], [7.357, 3.101, 5.973], [3.712, 3.005, 17.014], [1.044, 8.035, 19.238], [7.002, 7.772, 24.141], [2.39, 4.206, 20.805], [6.497, 9.335, 20.589], [8.15, 2.523, 24.569], [0.515, 9.224, 16.972], [8.476, 4.274, 22.756], [8.146, 2.542, 20.894], [9.055, 9.563, 21.0], [2.899, 6.019, 24.566], [0.502, 4.27, 22.563], [0.463, 9.522, 24.522], [2.396, 0.864, 20.61], [10.342, 10.805, 15.669], [8.151, 9.521, 24.569], [7.77, 4.371, 20.213], [5.75, 4.275, 22.556], [2.098, 7.9, 17.281], [4.562, 2.492, 18.898], [2.642, 7.68, 20.545], [7.002, 4.272, 24.142], [2.905, 9.526, 24.565], [5.709, 9.524, 24.51], [4.341, 9.525, 23.036], [2.408, 7.538, 15.375], [9.593, 9.523, 23.047], [2.904, 2.523, 24.565], [6.191, 1.251, 19.076], [3.221, 4.272, 22.748], [7.976, 7.176, 15.273], [0.941, 3.575, 17.523], [-0.204, 1.223, 17.632], [3.226, 7.773, 22.756], [3.323, 9.491, 21.03], [4.341, 2.524, 23.035], [7.005, 0.771, 24.142], [0.46, 2.524, 24.524], [9.593, 2.524, 23.048], [1.755, 4.271, 24.146], [7.467, 11.051, 20.715], [1.359, 2.639, 20.608], [8.474, 7.776, 22.751], [5.705, 6.023, 24.513], [1.755, 7.772, 24.146], [5.752, 7.771, 22.554], [0.504, 7.775, 22.562], [3.964, 6.059, 20.926], [3.225, 0.775, 22.749], [1.326, 5.872, 20.488], [10.101, 2.42, 15.468], [1.76, 0.772, 24.147], [3.87, 5.783, 16.959], [4.964, 5.859, 18.92], [6.004, 4.026, 19.238], [8.432, 10.228, 16.448], [4.002, 2.603, 20.927], [0.457, 6.027, 24.514], [2.317, 4.564, 15.23], [8.147, 6.025, 24.565], [4.338, 6.022, 23.038], [-0.147, 6.206, 19.165], [5.709, 2.525, 24.509], [3.598, 7.508, 18.813], [9.228, 4.399, 18.798], [10.127, 9.63, 18.796], [5.83, 0.956, 16.153], [8.478, 0.772, 22.756], [0.503, 0.772, 22.566], [5.752, 0.772, 22.556], [7.764, 7.854, 20.639], [9.589, 6.026, 23.041], [3.826, 6.389, 14.452], [6.079, 9.456, 17.543], [3.36, 4.385, 19.026], [1.258, 6.025, 17.597], [3.162, 5.705, 12.595], [3.308, 1.026, 18.924], [2.566, 4.412, 16.943], [5.835, 5.286, 14.843], [8.749, 4.488, 16.237], [9.252, 8.029, 12.148], [9.688, 2.936, 17.126], [7.355, 5.597, 15.771], [7.697, 0.785, 12.95], [7.381, 7.484, 13.006], [9.084, 5.985, 20.912], [7.13, 10.939, 17.471], [9.004, 7.772, 18.976], [7.961, 2.263, 17.338], [3.382, 9.592, 17.007], [5.274, 8.235, 15.386], [6.611, 6.316, 20.052], [6.571, 5.934, 17.34], [8.338, 10.647, 18.936], [6.428, 1.211, 11.537], [6.858, 9.813, 13.421], [7.246, 2.457, 13.707], [4.79, 9.801, 15.991], [3.988, 10.48, 14.466], [0.842, 10.504, 19.925], [9.127, 0.469, 14.051]]}, "run_times": ["melt and quench of 2 cells with the learned potential PET-MAD, 64 runs (174 atoms): 2,205 to 5,605 s each on 4 vCPUs (AMD EPYC, Intel Xeon).", "r²SCAN relaxation, 128 runs (174 atoms): 479 to 16,549 s each on 16 vCPUs (AMD EPYC, Intel Xeon).", "HSE06 single point, 4 runs (174 atoms): 662 to 1,140 s each on 16 vCPUs (AMD EPYC, Intel Xeon)."]}